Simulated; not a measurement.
{"formula": "Ag(HF2)2", "space_group": "Fddd", "property": "orbital make-up of the electronic states", "method": {"name": "r²SCAN+rVV10, with Löwdin's projections of the states", "program": "our DFT code", "known_error": "In our tests on 61 crystals, our DFT code and VASP agreed within 0.05 eV on a centre and 1 point on a share nine times in ten, but another choice of orbitals often changes a share by 10 to 60% of itself, and typically moves a centre by 0.1 eV, or by 0.3 for an early metal's d and 0.7 for a metal's p."}, "notes": ["Our DFT code projects the states on free atoms' orbitals, made orthogonal by Löwdin's method, and our own script averages over energy, so counts and shares are approximate.", "A shell's centre is the mean energy of the middle 80% of its filled states, over all its element's atoms, and its marks are the means around their 10% and 90% points. Its count includes its share of the bonds, so a formally empty shell has one too.", "What a shell has below the lowest energy that is counted, as in the 2s bands of N, O and F, is left out, so its count can be short.", "Energies are from the valence-band top, and states are counted down to −12 eV. A shell may have gaps between its marks, so its centre is a mean and needn't be a level. Weight in a distant band can pull a mark far out, and the centre too.", "The shares of the highest filled and the lowest empty state are means over any states that are degenerate with them. Those within 0.3 eV can differ, since a flatter band nearby can outweigh that state.", "The rest of the states lies in shells that aren't named, such as most elements' outer s, or in no orbital, as between the atoms. Most metals' empty p shells aren't projected on, so their neighbours' counts and shares take in part of that weight.", "The remaining notes are on the crystal's structure and ground state.", "A non-collinear magnetic order, of which none was calculated, may be lower.", "Without a U, the gap in r²SCAN+rVV10 of a compound with moments on an open d shell can be several times too narrow.", "r²SCAN+rVV10 can choose the wrong magnetic order, or give one to a crystal that really has none."], "caution": "The crystal's structure or ground state is in some doubt; see the notes after the results.", "values": {"filled_shells": {"Ag 4d": {"electrons_per_atom": 9.3, "centre_eV": -2.01, "lower_mark_eV": -4.3, "upper_mark_eV": -0.5}, "H 1s": {"electrons_per_atom": 0.3, "centre_eV": -7.03, "lower_mark_eV": -7.3, "upper_mark_eV": -5.0}, "F 2p": {"electrons_per_atom": 5.6, "centre_eV": -3.1, "lower_mark_eV": -6.4, "upper_mark_eV": -1.2}}, "shares_within_0.3_eV_of_the_valence_band_top_percent": {"Ag 4d": 51, "F 2p": 47, "the rest": 2}, "shares_within_0.3_eV_of_the_conduction_band_bottom_percent": {"Ag 4d": 61, "F 2p": 36, "the rest": 3}, "shares_of_the_highest_filled_state_percent": {"F 2p": 49, "Ag 4d": 49, "the rest": 2}, "shares_of_the_lowest_empty_state_percent": {"Ag 4d": 63, "F 2p": 33, "the rest": 3}}, "structure": {"origin_choice": 2, "cell": {"a": 5.217, "b": 10.018, "c": 11.518}, "sites": [["Ag", "8a", 0.125, 0.125, 0.125], ["H", "16g", 0.125, 0.125, 0.5026], ["F", "32h", 0.0904, 0.3595, 1.0041]], "relaxed_in": "r²SCAN+rVV10", "starting_structure": "a calculated one, made by putting other elements into a structure from the Materials Project or the Crystallography Open Database and relaxing it with the learned potential PET-OMat"}, "ground_state": {"method": "r²SCAN+rVV10", "program": "our DFT code", "energy_above_hull_meV_per_atom": 51, "magnetic_order": "antiferromagnetic"}, "notes_on_the_results": {"notes": ["The remaining notes are on the crystal's structure and ground state.", "In its magnetic order, a distortion strains the crystal by up to 1.7% and shifts atoms by up to 0.06 Å, which is averaged out in the structure that is given."]}, "run_times": {"this_property": ["Our DFT code, r²SCAN+rVV10 single point with density of states (28 atoms, 75 k-points, 700-point k-mesh for the density of states, spin-polarised): 2.6 min on 16 vCPUs (Intel Xeon)."]}}